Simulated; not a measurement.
{"formula": "ZnSe", "space_group": "P6_3mc", "property": "piezoelectric response", "method": {"name": "r²SCAN, from the Berry phases and stresses of strained cells, the Born charges and the vibrations at Γ, at 0 K", "program": "dft", "known_error": "In our tests of r²SCAN on three crystals like wurtzite, d₃₃ was 2 to 20% from the measured one, and a soft crystal's coefficients, or those whose electrons' and atoms' parts largely cancel, can be much further off."}, "notes": ["The coefficients are the independent ones of one domain, in Voigt's notation, with x along a and y in the plane of a and b. e is for a held strain, and d for a free crystal. Both change sign in the inverted crystal.", "The remaining notes are on the crystal's structure and ground state.", "A crystal with this formula and space group has been made, but this one began from another, predicted structure, and needn't have the same arrangement of atoms.", "The gap in r²SCAN is typically 20 to 30% too narrow, by our tests."], "caution": "Some of these results are doubtful; see the notes after them.", "structure": {"cell": {"a": 4.005, "c": 26.191}, "sites": [["Zn", "2a", 0, 0, 0], ["Zn", "2b", "1/3", "2/3", 0.1249], ["Zn", "2b", "1/3", "2/3", 0.3752], ["Zn", "2b", "1/3", "2/3", 0.75], ["Se", "2a", 0, 0, 0.0937], ["Se", "2b", "1/3", "2/3", 0.2185], ["Se", "2b", "1/3", "2/3", 0.4688], ["Se", "2b", "1/3", "2/3", 0.8439]], "relaxed_in": "r²SCAN", "starting_structure": "a guess, made by putting other elements into another crystal's structure, and relaxing or resizing it with learned potentials"}, "values": {"largest_longitudinal_e_C_per_m2": 0.02, "largest_longitudinal_d_pC_per_N": 0.2, "largest_shear_d_pC_per_N": 0.5, "size_of_hydrostatic_d_pC_per_N": 0.1, "largest_longitudinal_g_mV_m_per_N": 2.7, "largest_thickness_coupling_k2_percent": 0.0, "largest_shear_thickness_coupling_k2_percent": 0.0, "largest_clamped_film_e31f_C_per_m2": 0.02, "largest_harvesting_figure_GPa": 0.01, "e_C_per_m2": {"e15": -0.01, "e31": -0.02, "e33": 0.01}, "d_pC_per_N": {"d15": -0.5, "d31": -0.2, "d33": 0.2}, "elastic_constants_GPa": {"C11": 108, "C12": 49.6, "C13": 37.6, "C33": 122, "C44": 25.8}}, "ground_state": {"method": "r²SCAN", "program": "dft", "energy_above_hull_meV_per_atom": 0, "magnetic_order": "none"}, "notes_on_the_results": {"notes": ["The longitudinal e is largest in size along any direction 59° from c, at −0.02 C/m². Of that, +0.34 comes from the electrons with the atoms held, and −0.36 from the atoms' shifts, to which the vibration at 205 cm⁻¹ (54% Zn and 46% Se, by kinetic energy) gives −0.29.", "A plate's most nearly longitudinal thickness vibration has a coupling k² of under 0.1%, however the plate is cut. A shear thickness vibration's k² is under 0.1% in any cut.", "In a film that its substrate holds in the plane, the transverse coefficient e₃₁,f, which is the charge on its faces for a stretch in the plane, is up to 0.02 C/m² in size, with the film's normal along c. The harvesting figure e₃₁,f²/ε is under 0.1 GPa.", "In size, the largest longitudinal d is 0.2 pC/N, along any direction 60° from c. The largest voltage coefficient g of a plate with electrodes on its faces, which is d over the free crystal's permittivity, both along its normal, is 2.7 mV m/N, along any direction 60° from c. The largest shear coefficient of any cut is 0.5 pC/N in size, with the field along any direction normal to c, and the shear in a plane that contains the field. The hydrostatic coefficient, which is the polarisation that an equal pressure on all sides gives, is 0.1 pC/N in size. For a field along the polar axis, in whichever sense gives the larger result, the least of the three principal strain coefficients is −0.2 pC/N. That is no further from zero than its error of 0.8 pC/N, so its sign isn't settled.", "No total e here reaches 0.1 C/m², and two programs' values can differ by 0.02 C/m², so e and the figures that follow from it are rough."]}, "run_times": {"this_property": ["r²SCAN DFPT Γ-point phonons, permittivity and Born charges with their ground state (16 atoms, 49 k-points, 200-point k-mesh for the density and further k-points of its own for the field's response): 93 s on 16 vCPUs (AMD EPYC).", "r²SCAN single point with Berry-phase polarisation, 3 runs (16 atoms, 128 k-points): 35 to 38 s each on 4 vCPUs (AMD EPYC), summing to 1.8 min.", "r²SCAN single point with Berry-phase polarisation, 2 runs (16 atoms, 128 k-points): 17 to 19 s each on 16 vCPUs (AMD EPYC).", "Together these used 42 vCPU-minutes."]}}